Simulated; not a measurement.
{"formula": "Ca5Cu2Ag", "space_group": "I4/mcm", "property": "Bader charges", "method": {"name": "r²SCAN, with Bader's analysis of the density", "program": "our DFT code", "known_error": "In our tests on over 100 crystals, our DFT code's and VASP's mean charges of an element differed by 0.01 e in the median, and by about 0.3 e at most, in perchlorates, where our DFT code's match a calculation with all the electrons."}, "notes": ["Sites are numbered by element in the order of the structure's list, and are given only where an element's atoms differ by 0.05 e or more.", "A Bader charge is not an oxidation state: in a salt it's usually smaller, and in an alloy it also counts how the atoms share the space.", "Our own script averages the atoms' charges, and gives any maximum of the density on a bond between two like atoms of a non-metal or metalloid to those atoms.", "Electrons between the atoms, as in an electride, count as an atom's unless the density has a maximum there."], "values": {"mean_charges_e": {"Ca": 1.23, "Cu": -1.76, "Ag": -2.6}, "charges_of_unlike_sites_e": {"Ca1": 1.19, "Ca2": 1.24}, "mean_basin_volumes_Å3": {"Ca": 17.9, "Cu": 36.7, "Ag": 58.3}, "electrons_outside_the_atoms_per_formula_unit": 0.03}, "structure": {"cell": {"a": 7.741, "c": 14.806}, "sites": [["Ca", "4c", 0, 0, 0], ["Ca", "16l", 0.1717, 0.6717, 0.1413], ["Cu", "8h", 0.389, 0.889, 0], ["Ag", "4a", 0, 0, 0.25]], "relaxed_in": "r²SCAN", "starting_structure": "a calculated one from the Alexandria database"}, "ground_state": {"method": "r²SCAN", "program": "our DFT code", "energy_above_hull_meV_per_atom": 0, "magnetic_order": "none"}, "notes_on_the_results": {"notes": ["The density has maxima away from the nuclei, whose 0.03 electrons per formula unit belong to no atom."]}, "run_times": {"this_property": ["Our DFT code, r²SCAN single point with Bader charges (16 atoms, 200 k-points): 39 s on 4 vCPUs (AMD EPYC)."]}}